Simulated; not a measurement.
{"formula": "Ga2GeTe", "space_group": "I-42d", "property": "surface energy and band edges", "of": {"face": "(1 1 0)", "termination": "Ga, with GeTe at 0.19 Å beneath it as cut"}, "method": {"name": "r²SCAN+rVV10 on a slab, with HSE06 for the band edges that are marked so", "program": "dft", "known_error": "In our tests on ten faces, ionisation energies were on average 0.4 eV off in HSE06 and 0.8 in r²SCAN, and up to 1.1 and 1.7 too low (MgO), and seven faces' affinities 0.3 and 0.4 eV off on average, and up to 0.9 and 1.2; the surface energy is untested."}, "notes": ["The cut breaks 4.0 Ga–Ge (2.43 Å) and 4.0 Ga–Te (2.73 Å) bonds per nm², for the two new faces together.", "The slab is bare and stoichiometric. A learned potential (PET-OMat) chose its cut and starting positions, from which r²SCAN+rVV10 relaxed it, with its middle held. A reconstruction may have been missed.", "The remaining notes are on the crystal's structure and ground state.", "Without spin–orbit coupling, a narrow gap in r²SCAN+rVV10 of a compound of Sb, Te, Hg or Tl can be too wide as well as too narrow.", "With spin–orbit coupling a gap in r²SCAN+rVV10 is usually too narrow, so it needn't be nearer the real one than the gap without."], "values": {"surface_energy_J_per_m2": 0.73, "ionisation_energy_eV": 4.8, "electron_affinity_eV": 4.02, "ionisation_energy_hse06_eV": 4.92, "electron_affinity_hse06_eV": 3.78, "gap_at_face_eV": 0.78, "tensile_surface_stress_averaged_over_directions_N_per_m": 0.6, "outer_atoms_move_out_from_slab_middle_A": {"Ga": -0.57}}, "structure": {"cell": {"a": 5.934, "c": 11.879}, "sites": [["Ga", "8d", 0.2056, 0.25, 0.125], ["Ge", "4a", 0, 0, 0], ["Te", "4b", 0, 0, 0.5]], "relaxed_in": "r²SCAN+rVV10", "starting_structure": "a calculated one from the Alexandria database", "slab": {"atoms": 40, "thickness_A": 21.0, "surface_cell": {"a": 7.27, "b": 7.27, "gamma": 109.5}}}, "ground_state": {"method": "r²SCAN+rVV10", "program": "dft", "energy_above_hull_meV_per_atom": 0, "magnetic_order": "none"}, "notes_on_the_results": {"notes": ["The values leave out spin–orbit coupling, which takes the crystal's gap from 0.78 to 0.61 eV, and can move both band edges."]}, "run_times": {"this_property": ["The learned potential PET-OMat, first guess at the structure, which DFT may not use (8 atoms): 7 s on 4 vCPUs (AMD EPYC).", "The learned potential PET-OMat, screening and relaxations of candidate slabs, 3 runs (at most 128 atoms): from 66 s (1 face) to 3.3 min (13 faces) on 16 vCPUs, summing to 6.4 min.", "r²SCAN+rVV10 relaxation in a fixed cell (24 atoms, 16 k-points, cell with vacuum, 5 steps): 3.3 min on 4 vCPUs (Intel Xeon Platinum 8259CL).", "r²SCAN+rVV10 relaxation in a fixed cell, 8 runs (cell with vacuum): from 39 s (24 atoms, 16 k-points, 4 steps) to 4.3 min (64 atoms, 20 k-points, 6 steps) on 16 vCPUs (AMD EPYC), summing to 15 min.", "r²SCAN+rVV10 single point, 8 runs: from 12 s (8 atoms, 144 k-points) to 2.9 min (8 atoms, 1,040 k-points) on 4 vCPUs, summing to 6.7 min.", "r²SCAN+rVV10 single point, 19 runs: from 15 s (16 atoms, 96 k-points) to 7.7 min (64 atoms, 40 k-points, cell with vacuum) on 16 vCPUs, summing to 31 min.", "r²SCAN+rVV10 single point with band energies, 3 runs (cell with vacuum): from 59 s (32 atoms, 25 k-points, bands at 28 k-points) to 2.7 min (64 atoms, 15 k-points, bands at 18 k-points) on 16 vCPUs (AMD EPYC), summing to 5.2 min.", "r²SCAN+rVV10 single point with band energies, 2 runs (8 atoms, bands at 1 k-point): 9 s (75 k-points) and 11 s (5×5×5 k-mesh) on 4 vCPUs (AMD EPYC).", "HSE06 single point with band energies (8 atoms, 75 k-points, bands at 3 k-points): 60 s on 16 vCPUs (Intel Xeon).", "HSE06 single point, 2 runs (24 atoms, 9 k-points, cell with vacuum): 6.3 min each on 16 vCPUs (AMD EPYC).", "HSE06 single point, 2 runs (48 atoms, 6 k-points, cell with vacuum): 36 to 42 min each on 32 vCPUs (AMD EPYC).", "Together these used 61 vCPU-hours.", "These runs were for 6 cuts of its faces together."]}}